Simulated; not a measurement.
{"material": "amorphous Nb₀.₇Hf₀.₃O₂.₃₅ on 4H-SiC", "family": "amorphous insulators on GaN and silicon carbide", "design": {"channel": "4H-SiC", "host": "Nb", "guest": "Hf", "share": 0.3, "nitrogen": 0}, "what": "band alignment of amorphous Nb₀.₇Hf₀.₃O₂.₃₅ on 4H-SiC(0001)", "method": "The line-up is the mean of 10 stacks in r²SCAN, and the insulator's edges are the median of 6 vibrating cells in dielectric-dependent PBE0. All were quenched with the learned potential PET-MAD. The channel's edges are HSE06's, with spin–orbit coupling. The code is our DFT code, but for the channel's lattice and spin–orbit shift and the permittivity, which are VASP's. The interfaces are abrupt, with no interlayer. A stack has a gap if r²SCAN gives it over 0.3 eV at its one k-point. The others are averaged in, and the barriers are unsound if they are the majority. The optical permittivity is from r²SCAN in VASP.", "check_against_measurements": {"summary": "Barriers for holes were compared with 18 photoemission values from three groups, mostly of simple oxides on GaN. A change of insulator within one group's values was 0.63 eV off, against 1.03 eV for predicting no change, but among the metal oxides alone it was hardly better than predicting no change. Barriers for electrons failed the same check (1.6 eV off, no better than no change), and oxynitrides, the interface's own dipole and the other properties are unchecked.", "properties": {"barrier for holes": {"bar": "missed, with an error in a change of 0.63 eV, where 0.5 was allowed and predicting no change gives 1.03", "least_change_taken_as_resolved": "0.65 eV"}}, "failed": {"barrier for electrons": "an error in a change of 1.63 eV, against a bar of 0.50 and 1.60 for predicting no change"}}, "known_limit": "Against 12 measured cases on GaN and SiC, ten of this method's conduction edges were within about 0.8 eV, as often high as low. MgO's was about 3 eV too low, and that of an oxide of Al and Ti 1.5 eV too high. So a change in the barrier for electrons between insulators was no better than predicting none.", "caveats": ["By our own rule, a cell is partly crystallised if its cations' strongest Bragg peak is over half a perfect crystal's. Glassy ones have 0.15 to 0.4 of it, and some lie between.", "The hybrid's gaps of these glasses can miss those of real films by about 2 eV either way. Silica's is 9.9 eV against a measured 8.9 (Afanas'ev and Stesmans, 2000), and MgO's barriers on GaN are 2.3 eV for holes and 0.1 for electrons, against a measured 1.2 and 2.8 (Supardan and colleagues, 2019)."], "percent_of_stacks_with_a_gap": 90.0, "channel_gap_ev": 3.137, "values": {"electron_barrier_ev": 0.071, "hole_barrier_ev": 2.333, "insulator_gap_ev": 5.541}, "standard_errors_of_sampling": {"electron_barrier_ev": 0.165, "hole_barrier_ev": 0.179, "insulator_gap_ev": 0.18}, "partly_crystallised_but_counted_with_the_rest": {"stacks": "1 of 10", "cells_of_the_glass": "0 of 6"}, "definitions": "The barrier for holes is the channel's valence edge less the insulator's, and that for electrons is the insulator's conduction edge less the channel's. By our own rule, the glass's valence edge passes over one filled level for every 20 anions, which in oxides usually puts it 0.2 to 0.7 eV under the highest, and with nitrogen can put it further. Its conduction edge passes over up to as many empty levels that are spread over fewer than ten atoms.", "run_times": ["r²SCAN and HSE06 on the channel's crystal in our DFT code (8 atoms): 8 s on 16 vCPUs (Intel Xeon).", "melt, quench and vibrations of the glass with PET-MAD, 6 runs (97 atoms): 1,146 to 1,656 s each on 4 vCPUs (Intel Xeon).", "r²SCAN relaxation of the glass in our DFT code, 6 runs (97 atoms): 334 to 784 s each on 16 vCPUs (AMD EPYC).", "levels of the glass in our DFT code, once with HSE06 and twice with dielectric-dependent PBE0, 6 runs (97 atoms): 303 to 665 s each on 16 vCPUs (AMD EPYC, Intel Xeon).", "melt and quench of the insulator on the channel with PET-MAD, 10 runs (274 atoms): 1,263 to 2,039 s each on 16 vCPUs (AMD EPYC).", "r²SCAN relaxation of the stack in our DFT code, 10 runs (370 atoms): 253 to 561 s each on 16 vCPUs (AMD EPYC, Intel Xeon)."]}